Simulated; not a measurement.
{"material": "ZrRh3", "space_group": "Pm-3m (221)", "method": "Plane-wave PAW DFT in our DFT code, on a perfect, fully ordered crystal, which may really be disordered, or stable only at another pressure or temperature. The main method, r²SCAN, relaxed it at 0 K within its space group, and searched its primitive cell for a lower electronic or magnetic state. Its Fermi surface is in r²SCAN, PBEsol, LAK (the meta-GGA of Lebeda, Aschebrock and Kümmel), HSE06 and r²SCAN with spin–orbit coupling, all from that structure and any moments, with no further search. Spin–orbit coupling is left out unless it's named. The interpolated bands were cut into sheets at a row of energies, for a thermal mean at 295 K, and Chambers's formula was summed over the electrons' semiclassical orbits on them, without magnetic breakdown. Except in any section on phonons, the scattering isn't calculated. Every state is assumed to have either the same mean free path λ or the same relaxation time, whose size then cancels from the weak-field Hall coefficient.", "definitions": "The Hall tensor R is that of E = (R B) × J, and is negative for electrons. Its mean is a third of its trace. The Hall density is 1/|eR|, from that mean, and counts the carriers only for a single round pocket. ρλ is the resistivity times an equal path, and its mean is that of the mean conductivity. The Hall mobility is the size of the mean R over the mean resistivity, so in an anisotropic metal it mixes directions. It's left out where the anisotropy is extreme, or puts it above the mobility for every choice of axes. The ballistic conductance is per area of the named plane. x lies along a, y in the plane of a and b, and z at right angles to both.", "tests": "Our tests, as shares of a Hall tensor's largest component (or of 0.5e-10 m³/C, if that is more), for assumed scattering: in the main method, finer meshes and sheets moved about 4,000 metals' tensors at 0 K by a median 0.3%, about one in 100 by over 10%, and the worst by 56%. Our own sum over the triangles stands in for the orbits where the usual sheets failed, where ρλ differs over tenfold between directions, or where the tensors at 0 and 295 K lie very far apart. In PBEsol, VASP with BoltzTraP2 repeated 131 cells of up to 8 atoms within a median 2.5% for equal paths and 5% for equal times, though a tenth were over about 20% off, and the worst 73%. The finer settings moved the mean transverse magnetoresistance at 100 T nm by a median 0.3% of itself and up to 20%, where it's over 0.001%. HSE06's k-mesh is twice as coarse as the others', and neither it nor the phonons' meshes were tested.", "lab_check": "Our Hall coefficients missed their lab check, which was fixed beforehand for equal paths. In 15 nonmagnetic compounds at room temperature, two of them silicides and none an aluminide, the main method's differed from the measured ones by a median 59%, with one sign wrong, and 5 of 14 elements' signs were wrong too. For equal times the compounds' differed by 57%, with no sign wrong. With the phonons' own scattering they differed by 39%, with no sign wrong, in the 14 that gave a value. Most of the measurements are of films or were read off figures, and three doubtful ones were left out. Other studies of three of our worst misses, which we looked for only afterwards, differ from those used by up to tenfold and lie nearer to ours, so these figures may overstate our errors up to twofold.", "series": ["The Rh–Zr system: Hall coefficients", "Crystals in Pm-3m with 3 Rh and 1 X in the primitive cell: Hall coefficients", "Crystals in Pm-3m with 1 Zr and 3 X in the primitive cell: Hall coefficients"], "with_the_phonons'_scattering": {"method": "The linearised Boltzmann equation was solved at 295 K, at each functional's own 0 K lattice and without spin–orbit coupling, with harmonic phonons and their couplings from density-functional perturbation theory. It leaves out thermal expansion, anharmonicity, defects and all other scattering. The mean free path is ρλ over the resistivity, averaged over three axes.", "by_method": {"r²SCAN": {"Hall_coefficient_1e-10_m3_C": 2.38, "resistivity_uohm_cm": 11.7, "mean_free_path_nm": 6.26, "Hall_mobility_cm2_V_s": 20.0, "cell_lengths_A": [3.93, 3.93, 3.93]}, "PBEsol": {"Hall_coefficient_1e-10_m3_C": 2.47, "resistivity_uohm_cm": 11.3, "mean_free_path_nm": 6.26, "Hall_mobility_cm2_V_s": 22.0, "cell_lengths_A": [3.905, 3.905, 3.905]}, "RPBE": {"Hall_coefficient_1e-10_m3_C": 2.5, "resistivity_uohm_cm": 13.6, "mean_free_path_nm": 5.45, "Hall_mobility_cm2_V_s": 18.0, "cell_lengths_A": [3.981, 3.981, 3.981]}}, "the_resistivity's_lab_check": "This method missed its lab check. At room temperature the main method differed from the measured phonon-limited resistivities of 10 compounds by a factor of 1.6 on average (7 too low). Studies of one compound can differ by 70%. It differed from 16 less certain values, most of which include defects' resistance, by a factor of 1.9 on average (15 too low)."}, "Hall_coefficient_at_295_K_for_assumed_scattering_1e-10_m3_C": {"r²SCAN": {"equal_mean_free_paths": 1.15, "equal_relaxation_times": 1.81}, "PBEsol": {"equal_mean_free_paths": 1.29, "equal_relaxation_times": 1.85}, "LAK": {"equal_mean_free_paths": 1.07, "equal_relaxation_times": 1.82}, "HSE06": {"equal_mean_free_paths": 1.36, "equal_relaxation_times": 1.97}, "r²SCAN with spin–orbit coupling": {"equal_mean_free_paths": 1.21, "equal_relaxation_times": 1.85}}, "its_mean_for_equal_paths": {"sign": "All 5 methods with a value have it positive, though they share that assumption.", "range_across_methods_1e-10_m3_C": 0.29, "as_percent_of_their_mean_size": 24.0}, "from_that_mean": {"r²SCAN": {"sign": "as of holes", "Hall_density_1e22_per_cm3": 5.44, "Hall_density_per_atom": 0.825, "Hall_mobility_for_each_nm_of_path_cm2_V_s": 1.56}, "PBEsol": {"sign": "as of holes", "Hall_density_1e22_per_cm3": 4.84, "Hall_density_per_atom": 0.735, "Hall_mobility_for_each_nm_of_path_cm2_V_s": 1.79}, "LAK": {"sign": "as of holes", "Hall_density_1e22_per_cm3": 5.81, "Hall_density_per_atom": 0.882, "Hall_mobility_for_each_nm_of_path_cm2_V_s": 1.45}, "HSE06": {"sign": "as of holes", "Hall_density_1e22_per_cm3": 4.6, "Hall_density_per_atom": 0.698, "Hall_mobility_for_each_nm_of_path_cm2_V_s": 1.69}, "r²SCAN with spin–orbit coupling": {"sign": "as of holes", "Hall_density_1e22_per_cm3": 5.15, "Hall_density_per_atom": 0.782, "Hall_mobility_for_each_nm_of_path_cm2_V_s": 1.63}}, "by_band_in_r²SCAN_for_equal_paths": {"about": "The bands near the Fermi level, upwards in energy, but for those with next to no part. Two that a screw axis sticks together on a face of the zone count as one.", "bands": [{"percent_of_the_conductivity": 8.0, "part_of_the_mean_Hall_coefficient_1e-10_m3_C": 0.342}, {"percent_of_the_conductivity": 9.1, "part_of_the_mean_Hall_coefficient_1e-10_m3_C": 0.364}, {"percent_of_the_conductivity": 15.5, "part_of_the_mean_Hall_coefficient_1e-10_m3_C": 0.469}, {"percent_of_the_conductivity": 46.0, "part_of_the_mean_Hall_coefficient_1e-10_m3_C": 0.677}, {"percent_of_the_conductivity": 21.5, "part_of_the_mean_Hall_coefficient_1e-10_m3_C": -0.704}]}, "magnetoresistance": {"about": "The rise of the resistivity in a field, in % and to no finer than 0.001, for equal paths. It depends only on the field times the path. A mean is over fields and currents along x, y and z. These values have no lab check.", "transverse_mean": {"r²SCAN": {"100 T nm": 0.4, "1000 T nm": 18.0}, "PBEsol": {"100 T nm": 0.51, "1000 T nm": 19.0}, "LAK": {"100 T nm": 0.36, "1000 T nm": 18.0}, "HSE06": {"100 T nm": 0.3, "1000 T nm": 17.0}, "r²SCAN with spin–orbit coupling": {"100 T nm": 0.29, "1000 T nm": 17.0}}, "longitudinal_mean": {"r²SCAN": {"100 T nm": 0.18, "1000 T nm": 3.7}, "PBEsol": {"100 T nm": 0.19, "1000 T nm": 3.7}, "LAK": {"100 T nm": 0.17, "1000 T nm": 3.9}, "HSE06": {"100 T nm": 0.16, "1000 T nm": 4.5}, "r²SCAN with spin–orbit coupling": {"100 T nm": 0.1, "1000 T nm": 3.2}}}, "Fermi_surface": {"r²SCAN": {"rho_lambda_1e-16_ohm_m2": 7.36, "mean_speed_1e5_m_s": 5.67, "ballistic_conductance_1e15_S_m2": {"(001)": 0.987, "(110)": 1.01, "(111)": 1.05}}, "PBEsol": {"rho_lambda_1e-16_ohm_m2": 7.18, "mean_speed_1e5_m_s": 5.29, "ballistic_conductance_1e15_S_m2": {"(001)": 1.03, "(110)": 1.04, "(111)": 1.06}}, "LAK": {"rho_lambda_1e-16_ohm_m2": 7.42, "mean_speed_1e5_m_s": 5.75, "ballistic_conductance_1e15_S_m2": {"(001)": 0.971, "(110)": 1.0, "(111)": 1.04}}, "HSE06": {"rho_lambda_1e-16_ohm_m2": 8.03, "mean_speed_1e5_m_s": 6.84, "ballistic_conductance_1e15_S_m2": {"(001)": 0.879, "(110)": 0.927, "(111)": 0.967}}, "r²SCAN with spin–orbit coupling": {"rho_lambda_1e-16_ohm_m2": 7.43, "mean_speed_1e5_m_s": 5.59, "ballistic_conductance_1e15_S_m2": {"(001)": 0.978, "(110)": 1.0, "(111)": 1.03}}}, "at_0_K": {"Hall_coefficient_1e-10_m3_C": {"r²SCAN": {"equal_mean_free_paths": 1.32, "equal_relaxation_times": 1.81}}, "largest_change_of_a_component_with_finer_meshes_and_sheets_in_r²SCAN": {"equal_mean_free_paths": {"1e-10_m3_C": 0.0, "percent_of_the_largest_component": 0.0}, "equal_relaxation_times": {"1e-10_m3_C": 0.001, "percent_of_the_largest_component": 0.1}}}, "copper_calculated_likewise": {"Hall_coefficient_at_295_K_1e-10_m3_C": {"with_the_phonons'_scattering": {"r²SCAN": -0.399, "PBEsol": -0.389, "RPBE": -0.477}, "equal_mean_free_paths": {"r²SCAN": -0.357, "PBEsol": -0.358, "LAK": -0.35, "HSE06": -0.375}, "equal_relaxation_times": {"r²SCAN": -0.452, "PBEsol": -0.453, "LAK": -0.444, "HSE06": -0.472}}, "transverse_magnetoresistance_at_100_T_nm_percent": {"r²SCAN": 0.027, "PBEsol": 0.027, "LAK": 0.027, "HSE06": 0.028}}, "structure_in_r²SCAN": {"conventional_cell": {"lengths_A": [3.93, 3.93, 3.93], "angles_deg": [90.0, 90.0, 90.0]}, "primitive_vectors_A": [[3.93, 0.0, 0.0], [0.0, 3.93, 0.0], [0.0, 0.0, 3.93]], "fractional_sites": [["Zr", 0.0, 0.0, 0.0], ["Rh", 0.0, 0.5, 0.5], ["Rh", 0.5, 0.0, 0.5], ["Rh", 0.5, 0.5, 0.0]]}, "run_times": ["r²SCAN relaxation of the crystal, with a search for lower electronic states, in our DFT code (4 atoms): 21 s on 32 vCPUs (AMD EPYC).", "r²SCAN Fermi sheets at 295 K, with their orbits in a magnetic field, in our DFT code (4 atoms): 124 s on 16 vCPUs (AMD EPYC).", "r²SCAN Fermi sheets at 0 K, with their orbits in a magnetic field, in our DFT code, 2 runs (4 atoms): 7 to 22 s each on 16 vCPUs (AMD EPYC 9R45, Intel Xeon).", "PBEsol Fermi sheets at 295 K, with their orbits in a magnetic field, in our DFT code (4 atoms): 222 s on 16 vCPUs (AMD EPYC 9755).", "LAK Fermi sheets at 295 K, with their orbits in a magnetic field, in our DFT code (4 atoms): 40 s on 16 vCPUs (AMD EPYC).", "HSE06 Fermi sheets at 295 K, with their orbits in a magnetic field, in our DFT code (4 atoms): 53 s on 16 vCPUs (Intel Xeon).", "r²SCAN with spin–orbit coupling Fermi sheets at 295 K, with their orbits in a magnetic field, in our DFT code (4 atoms): 110 s on 16 vCPUs (Intel Xeon).", "r²SCAN phonons and their Hall coefficient, in our DFT code (4 atoms): 571 s on 32 vCPUs (AMD EPYC 9755).", "PBEsol relaxation of the crystal, with a search for lower electronic states, in our DFT code (4 atoms): 33 s on 32 vCPUs (Intel Xeon).", "PBEsol phonons and their Hall coefficient, in our DFT code (4 atoms): 236 s on 32 vCPUs (AMD EPYC).", "RPBE relaxation of the crystal, with a search for lower electronic states, in our DFT code (4 atoms): 39 s on 32 vCPUs (Intel Xeon).", "RPBE phonons and their Hall coefficient, in our DFT code (4 atoms): 337 s on 32 vCPUs (Intel Xeon)."]}